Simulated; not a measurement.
{"formula": "In3PS3", "space_group": "Pmn2_1", "property": "piezoelectric response", "method": {"name": "r²SCAN+rVV10, from the Berry phases and stresses of strained cells, the Born charges and the vibrations at Γ, at 0 K, with the response to a field in r²SCAN", "program": "dft", "known_error": "In our tests of r²SCAN on three crystals like wurtzite, d₃₃ was 2 to 20% from the measured one, and a soft crystal's coefficients, or those whose electrons' and atoms' parts largely cancel, can be much further off."}, "notes": ["The coefficients are the independent ones of one domain, in Voigt's notation, with x along a and y in the plane of a and b. e is for a held strain, and d for a free crystal. Both change sign in the inverted crystal.", "The remaining notes are on the crystal's structure and ground state.", "The gap in r²SCAN+rVV10 is typically 20 to 30% too narrow, by our tests."], "caution": "Some of these results are doubtful; see the notes after them.", "values": {"largest_longitudinal_e_C_per_m2": 0.32, "largest_longitudinal_d_pC_per_N": 8.5, "largest_shear_d_pC_per_N": 19.8, "size_of_hydrostatic_d_pC_per_N": 0.3, "largest_longitudinal_g_mV_m_per_N": 98.9, "largest_thickness_coupling_k2_percent": 2.0, "largest_shear_thickness_coupling_k2_percent": 8.0, "largest_clamped_film_e31f_C_per_m2": 0.35, "largest_harvesting_figure_GPa": 1.5, "e_C_per_m2": {"e15": -0.13, "e24": -0.36, "e31": 0.14, "e32": -0.14, "e33": 0.04}, "d_pC_per_N": {"d15": -5.3, "d24": -19.8, "d31": 1.4, "d32": -3.1, "d33": 2.0}, "elastic_constants_GPa": {"C11": 83.6, "C12": 8.5, "C13": 23.2, "C22": 63.7, "C23": 23.7, "C33": 40.9, "C44": 18.0, "C55": 25.2, "C66": 4.3}}, "structure": {"cell": {"a": 4.019, "b": 16.034, "c": 5.698}, "sites": [["In", "2a", 0, 0.066, 0], ["In", "2a", 0, 0.5662, 0.013], ["In", "2a", 0, 0.7998, 0.0094], ["P", "2a", 0, 0.9324, 0.764], ["S", "2a", 0, 0.2002, 0.7792], ["S", "2a", 0, 0.4331, 0.7818], ["S", "2a", 0, 0.6824, 0.7483]], "relaxed_in": "r²SCAN+rVV10", "starting_structure": "a calculated one, made by putting other elements into a structure from the Materials Project or the Crystallography Open Database and relaxing it with the learned potential PET-OMat"}, "ground_state": {"method": "r²SCAN+rVV10", "program": "dft", "energy_above_hull_meV_per_atom": 59, "magnetic_order": "none"}, "notes_on_the_results": {"notes": ["The longitudinal e is largest in size along (x, y, z) = (0.00, 0.83, 0.56), at −0.32 C/m². Of that, +0.57 comes from the electrons with the atoms held, and −0.89 from the atoms' shifts.", "A plate's most nearly longitudinal thickness vibration has a coupling k² of up to 2.0%, with the plate's normal along (x, y, z) = (0.00, 0.80, 0.60). Along it, the static permittivity with the cell held is 9.1, and the stiffness against stretching is 59 GPa. A shear thickness vibration's k² is up to 8.0%, with the normal along b. Its motion is along (x, y, z) = (0.00, 0.00, 1.00), with an e of 0.36 C/m² in size and a stiffness at zero field of 18.0 GPa. The static permittivity along that normal is 9.1.", "In a film that its substrate holds in the plane, the transverse coefficient e₃₁,f, which is the charge on its faces for a stretch in the plane, is up to 0.35 C/m² in size, with the film's normal along (x, y, z) = (0.00, 0.79, 0.62). With that normal, e₃₁,f is +0.35 C/m² for a stretch along (x, y, z) = (0.00, −0.62, 0.79), against +0.18 for one across that. Of the +0.35, −0.49 comes from the electrons with the atoms held, and +0.84 from the atoms' shifts. The harvesting figure e₃₁,f²/ε is up to 1.5 GPa, with the normal along (x, y, z) = (0.00, 0.79, 0.62), where the film's relative permittivity is 9.3.", "In size, the largest longitudinal d is 8.5 pC/N, along (x, y, z) = (0.00, 0.83, 0.56). The largest voltage coefficient g of a plate with electrodes on its faces, which is d over the free crystal's permittivity, both along its normal, is 98.9 mV m/N, along (x, y, z) = (0.00, 0.83, 0.56). The largest shear coefficient of any cut is 19.8 pC/N in size, with the field along b, and the shear in a plane that contains the field. The hydrostatic coefficient, which is the polarisation that an equal pressure on all sides gives, is 0.3 pC/N in size. For a field along the polar axis, in whichever sense gives the larger result, the least of the three principal strain coefficients is −2.0 pC/N.", "The lowest vibration at Γ, at 15 cm⁻¹, is too near zero to tell whether the crystal would distort."]}, "run_times": {"this_property": ["r²SCAN+rVV10 finite-difference Γ-point phonons with their ground state, 2 runs (14 atoms): 84 s (60 k-points) and 7.2 min (252 k-points) on 16 vCPUs (AMD EPYC).", "r²SCAN DFPT permittivity and Born charges with their ground state (14 atoms, 60 k-points, 324-point k-mesh for the density and further k-points of its own for the field's response): 98 s on 16 vCPUs (AMD EPYC).", "r²SCAN+rVV10 single point with Berry-phase polarisation (14 atoms, 96 k-points): 20 s on 4 vCPUs (AMD EPYC).", "r²SCAN+rVV10 single point with Berry-phase polarisation, 6 runs (14 atoms, 96 k-points): 12 to 18 s each on 16 vCPUs (AMD EPYC), summing to 85 s.", "Together these used 3.1 vCPU-hours."]}}